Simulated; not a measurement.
{"formula": "C10H10Cd2N4O10", "space_group": "P2_1/c", "property": "electric field gradients and quadrupole couplings", "method": {"name": "r²SCAN+rVV10", "program": "dft", "known_error": "In our tests on 74 crystals, 83 quadrupole couplings of various elements lay typically 10% from the measured ones, and within 25% four times in five, though small ones can be far off."}, "notes": ["The gradients are for atoms at rest. Vzz is the tensor's principal value of largest size. A coupling is the size of eQVzz/h, for the isotope's tabulated quadrupole moment Q (Stone, IAEA, INDC(NDS)-0833, 2021). A site's number counts its element's sites in the structure's order.", "Our tests had no ²H, and no ¹⁴N in a molecule. Where water or a CH₃, NH₃ or NH₄ group turns, a measured coupling is an average, and can be far smaller.", "The remaining notes are on the crystal's structure and ground state.", "The gap in r²SCAN+rVV10 is typically 20 to 30% too narrow, by our tests."], "caution": "Some of these results are doubtful; see the notes after them.", "structure": {"cell": {"a": 10.259, "b": 6.246, "c": 13.827, "beta": 127.7}, "sites": [["Cd", "4e", 0.2222, 0.1699, 0.187], ["C", "4e", 0.0135, 0.0501, 0.4551], ["C", "4e", 0.3102, 0.7182, 0.4611], ["C", "4e", 0.4454, 0.2331, 0.4932], ["C", "4e", 0.4143, 0.709, 0.6845], ["C", "4e", 0.4276, 0.7305, 0.5854], ["O", "4e", 0.0496, 0.5221, 0.71], ["O", "4e", 0.052, 0.0425, 0.6454], ["O", "4e", 0.0998, 0.2165, 0.4889], ["O", "4e", 0.2736, 0.6713, 0.6579], ["O", "4e", 0.4558, 0.2286, 0.7076], ["N", "4e", 0.4205, 0.2382, 0.3879], ["N", "4e", 0.3929, 0.7595, 0.9136], ["H", "4e", 0.0137, 0.5168, 0.7613], ["H", "4e", 0.0184, 0.1255, 0.8561], ["H", "4e", 0.1791, 0.694, 0.4054], ["H", "4e", 0.354, 0.2094, 0.5072], ["H", "4e", 0.3426, 0.7524, 0.8229]], "relaxed_in": "r²SCAN+rVV10", "starting_structure": "a measured one from the Crystallography Open Database"}, "values": {"sites": {"Cd": {"Vzz_1e21_V_per_m2": -4.12, "asymmetry": 0.81}, "C1": {"Vzz_1e21_V_per_m2": 3.79, "asymmetry": 0.29}, "C2": {"Vzz_1e21_V_per_m2": -2.7, "asymmetry": 0.09}, "C3": {"Vzz_1e21_V_per_m2": -2.47, "asymmetry": 0.19}, "C4": {"Vzz_1e21_V_per_m2": 3.75, "asymmetry": 0.31}, "C5": {"Vzz_1e21_V_per_m2": -1.55, "asymmetry": 0.4}, "O1": {"Vzz_1e21_V_per_m2": -14.8, "asymmetry": 0.65, "isotope": "17O", "quadrupole_coupling_size_MHz": 9.15, "highest_NQR_line_MHz": 2.56}, "O2": {"Vzz_1e21_V_per_m2": -10.8, "asymmetry": 0.72, "isotope": "17O", "quadrupole_coupling_size_MHz": 6.7, "highest_NQR_line_MHz": 1.85}, "O3": {"Vzz_1e21_V_per_m2": -10.6, "asymmetry": 0.73, "isotope": "17O", "quadrupole_coupling_size_MHz": 6.56, "highest_NQR_line_MHz": 1.81}, "O4": {"Vzz_1e21_V_per_m2": -13.1, "asymmetry": 0.65, "isotope": "17O", "quadrupole_coupling_size_MHz": 8.11, "highest_NQR_line_MHz": 2.27}, "O5": {"Vzz_1e21_V_per_m2": -11.3, "asymmetry": 0.64, "isotope": "17O", "quadrupole_coupling_size_MHz": 7.0, "highest_NQR_line_MHz": 1.97}, "N1": {"Vzz_1e21_V_per_m2": -5.06, "asymmetry": 0.43, "Vzz_axis": "at 51° to its shortest bond (to C)", "isotope": "14N", "quadrupole_coupling_size_MHz": 2.5, "highest_NQR_line_MHz": 2.14}, "N2": {"Vzz_1e21_V_per_m2": -3.5, "asymmetry": 0.59, "Vzz_axis": "at 90° to the line to its nearest atom, an H", "isotope": "14N", "quadrupole_coupling_size_MHz": 1.73, "highest_NQR_line_MHz": 1.55}, "H1": {"Vzz_1e21_V_per_m2": 3.42, "asymmetry": 0.13, "isotope": "2H", "quadrupole_coupling_size_MHz": 0.236, "highest_NQR_line_MHz": 0.185}, "H2": {"Vzz_1e21_V_per_m2": 3.44, "asymmetry": 0.13, "isotope": "2H", "quadrupole_coupling_size_MHz": 0.238, "highest_NQR_line_MHz": 0.186}, "H3": {"Vzz_1e21_V_per_m2": 2.88, "asymmetry": 0.08, "isotope": "2H", "quadrupole_coupling_size_MHz": 0.199, "highest_NQR_line_MHz": 0.153}, "H4": {"Vzz_1e21_V_per_m2": 2.83, "asymmetry": 0.07, "isotope": "2H", "quadrupole_coupling_size_MHz": 0.196, "highest_NQR_line_MHz": 0.15}, "H5": {"Vzz_1e21_V_per_m2": 2.99, "asymmetry": 0.11, "isotope": "2H", "quadrupole_coupling_size_MHz": 0.207, "highest_NQR_line_MHz": 0.161}}}, "ground_state": {"method": "r²SCAN+rVV10", "program": "dft", "energy_above_hull_meV_per_atom": 128, "magnetic_order": "none"}, "notes_on_the_results": {"notes": ["By Löwdin's projections, N1's p orbital along the axis of Vzz holds 1.56 electrons, and the two across it 1.23 each on average; N2's p orbital along the axis of Vzz holds 1.46 electrons, and the two across it 1.25 each on average. These counts move charge from anions to cations, so they compare only between sites with like neighbours, and to about 0.03 electron. In our tests such counts followed large changes of a gradient, but not always those of about 10%.", "Where the asymmetry is near 1, Vzz's sign and axis say little.", "The remaining notes are on the crystal's structure and ground state.", "The crystal's relaxation moved far from the starting structure.", "Its volume ends 8% smaller and its cell's b ends 10% shorter than in the measured structure from which it began. The calculation leaves out thermal and zero-point expansion."]}, "run_times": {"this_property": ["r²SCAN+rVV10 single point with electric field gradients (72 atoms, 54 k-points): 32 s on 16 vCPUs (AMD EPYC).", "r²SCAN+rVV10 single point (72 atoms, 54 k-points): 56 s on 16 vCPUs (AMD EPYC).", "Together these used 23 vCPU-minutes."]}}